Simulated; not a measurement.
{"formula": "Ga2TiO5", "space_group": "C2/c", "property": "relaxed structure and formation energy", "method": {"name": "r²SCAN", "program": "dft", "known_error": "On oxides and halides in our tests, it missed measured formation enthalpies by 0.07 eV per atom and volumes by 1% on average. Its competing phases and elements may have used any of our builds. Put on one zero, their energies agreed within 0.13 meV per atom in nine of ten, but about one magnetic run in fifty ended in another state."}, "notes": ["A learned potential took the relaxation's first steps, and DFT finished it. No distortion of lower symmetry was looked for, except any that an order of spins or orbitals brings, so the crystal may be unstable against one.", "The hull is built from a list of measured and predicted phases of these elements, in the same method. Most of those were relaxed by a learned potential and then loosely by DFT, which in a few left the potential's cell as it was.", "In our tests the cohesive energies of 22 transition metals missed by 0.4 eV per atom on average, and a compound carries its elements' errors in proportion.", "A label such as O1 counts that element's sites, in the structure's order.", "The formation energy is relative to α-Ga, ω-Ti (lower in r²SCAN than its usual form) and O₂ molecules.", "The relaxed crystal is itself among the listed phases, one from the Materials Project.", "The gap in r²SCAN is typically 20 to 30% too narrow, by our tests."], "structure": {"cell": {"a": 9.965, "b": 4.98, "c": 6.964, "beta": 110.38}, "sites": [["Ga", "8f", 0.1367, 0.4977, 0.2265], ["Ti", "4a", 0, 0, 0], ["O", "4e", 0, 0.8021, 0.25], ["O", "8f", 0.0855, 0.3348, 0.4497], ["O", "8f", 0.185, 0.1546, 0.1494]], "relaxed_in": "r²SCAN", "before_relaxation": {"source": "a calculated one from the Alexandria database", "space_group": "C2/c", "cell": {"a": 10.108, "b": 5.029, "c": 7.056, "beta": 110.31}, "sites": [["Ga", "8f", 0.1374, 0.4983, 0.2278], ["Ti", "4a", 0, 0, 0], ["O", "4e", 0, 0.8022, 0.25], ["O", "8f", 0.0855, 0.3331, 0.4503], ["O", "8f", 0.1843, 0.1542, 0.1494]]}}, "values": {"formation_energy_eV_per_atom": -2.487, "energy_above_hull_meV_per_atom": 64, "cohesive_energy_eV_per_atom": 5.56, "band_gap_eV": 2.82, "gap_is_direct": false, "least_direct_gap_eV": 3.0, "density_g_per_cm3": 5.48, "volume_Å3_per_atom": 10.12, "magnetic_order": "none", "dimensions_of_bonding": 3, "is_polar": false, "nearest_neighbours_Å": {"Ga–O": 1.86, "Ti–O": 1.93}, "neighbours": {"Ga": "6 O at 1.86 to 2.28 Å [GaO₆ octahedron, uneven bonds, angles 76 to 106°]", "Ti": "6 O (2 at 1.93, 2 at 1.96 and 2 at 2.00 Å) [TiO₆ octahedron, angles 82 to 98°]", "O1": "2 Ti at 2.00 Å and 2 Ga at 2.08 Å", "O2": "1 Ti at 1.96 Å and 3 Ga (1 at 1.97, 1 at 2.00 and 1 at 2.28 Å)", "O3": "2 Ga at 1.86 and 1.90 Å and 1 Ti at 1.93 Å"}, "shortest_distances_of_other_pairs_Å": {"Ga–Ga": 2.86, "Ga–Ti": 3.0, "Ti–Ti": 3.48}, "lowest_mixture_of_other_formulas": [{"formula": "Ga2O3", "space_group": "C2/m", "share_of_atoms": 0.625, "formation_energy_eV_per_atom": -2.087, "structure_is_from": "the Materials Project"}, {"formula": "TiO2", "space_group": "I4_1/amd", "share_of_atoms": 0.375, "formation_energy_eV_per_atom": -3.326, "structure_is_from": "the Materials Project"}], "energy_above_that_mixture_meV_per_atom": 64}, "notes_on_the_results": {"notes": ["Through its 6 O, Ga shares a face with 1 Ga, edges with 1 Ga and 2 Ti, and corners with 4 Ga (Ga–O–Ga 123°) and 3 Ti. Through its 6 O, Ti shares edges with 4 Ga, and corners with 6 Ga and 2 Ti (Ti–O–Ti 121°).", "Another structure of this formula, one from the Materials Project in space group P2_1, lies 24 meV per atom below the crystal. That structure has a formation energy of −2.512 eV per atom and 11.1 Å³ per atom, and is listed with 32 atoms in its primitive cell. On its own mesh of k-points, that structure's gap is 3.6 eV in r²SCAN.", "The TiO₂ in the mixture lies 14 meV per atom below its usual form, which is in space group P4_2/mnm (COD 9001681).", "No moments survive from a start with parallel spins.", "The band gap is indirect, from Γ to the zone-boundary point k = (0.5, 0.5, 0). The least direct gap lies at a point near k = (0, 0.42, 0). Here k is in the reciprocal axes of the conventional cell."]}, "run_times": {"relaxation_and_ground_state": ["The learned potential PET-MAD, first guess at the structure, which DFT may not use (16 atoms): 11 s on 4 vCPUs (Intel Xeon).", "r²SCAN single point (16 atoms, 72 k-points, spin-polarised): 18 s on 4 vCPUs (AMD EPYC).", "r²SCAN single point (16 atoms, 240 k-points): 9 s on 16 vCPUs (AMD EPYC).", "r²SCAN relaxation (16 atoms, 72 k-points, 5 steps): 8 s on 16 vCPUs (AMD EPYC).", "r²SCAN single point with band energies, 2 runs (16 atoms, 72 k-points): 9 s (bands at 78 k-points) and 11 s (bands at 148 k-points) on 16 vCPUs (AMD EPYC).", "r²SCAN single point with band energies (16 atoms, 72 k-points, bands at 51 k-points): 16 s on 4 vCPUs (AMD EPYC).", "Together these used 13 vCPU-minutes."]}}